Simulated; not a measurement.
{"formula": "GeVF4", "space_group": "Pmn2_1", "property": "effective masses", "method": {"name": "r²SCAN+U without spin–orbit coupling or phonons, as the bare bands' conductivity masses, averaged over each edge's carriers at 300 K", "program": "The DFT code and BoltzTraP2 26.3.1"}, "notes": ["A carrier's mass is the harmonic mean over directions.", "The distance to the next band is the least at one k-point, among the states within 0.1 eV of the edge.", "A density-of-states mass is that of one band with both spins which would hold as many carriers.", "The moments are held in their order, which a real crystal may have lost at 300 K. Another order, even of nearly the same energy, can halve or double a heavy mass.", "These masses can depend strongly on the U, and with the same U two codes differed by a quarter in one of our tests. Real carriers in such a crystal may hop as small polarons, which are left out.", "Coordinates of k are in the reciprocal axes of the conventional cell.", "The remaining notes are on the crystal's structure and ground state.", "In our tests on five chlorides and bromides, the gap in r²SCAN with a U was up to 1.5 eV too narrow. We have tested no fluoride, whose gap may be several eV too narrow.", "r²SCAN+U can choose the wrong magnetic order, or give one to a crystal that really has none."], "caution": "Some of these results are doubtful; see the notes after them.", "values": {"electron_mass_mₑ": 1.1, "electron_masses_by_direction_mₑ": {"along a": 0.83, "along c": 1.1, "along b": 1.4}, "electron_density_of_states_mass_mₑ": 1.1, "effective_density_of_conduction_states_at_300_K_per_cm3": 2.8e+19, "conduction_bottom_at": "zone-boundary point k = (0.5, 0, 0.5)", "distance_to_the_next_conduction_band_of_its_spin_eV": 0.0, "distance_to_the_conduction_bottom_of_the_other_spin_eV": 0.22, "hole_mass_mₑ": 15, "hole_masses_by_direction_mₑ": {"along c": 9.7, "along b": 13, "along a": 46}, "hole_density_of_states_mass_mₑ": 9.4, "effective_density_of_valence_states_at_300_K_per_cm3": 7.2e+20, "valence_top_at": "zone-boundary point k = (0, 0.5, 0)", "distance_to_the_next_valence_band_of_its_spin_eV": 0.0, "distance_to_the_valence_top_of_the_other_spin_eV": 2.33}, "structure": {"cell": {"a": 5.488, "b": 5.584, "c": 5.404}, "sites": [["Ge", "2a", 0, 0.0767, 0], ["V", "2a", 0, 0.5339, 0.429], ["F", "2a", 0, 0.2733, 0.6849], ["F", "2a", 0, 0.8921, 0.3324], ["F", "4b", 0.222, 0.3295, 0.1632]], "relaxed_in": "r²SCAN+U (U = 1 eV on V)", "starting_structure": "a calculated one from the Alexandria database"}, "ground_state": {"method": "r²SCAN+U", "program": "dft", "energy_above_hull_meV_per_atom": 236, "magnetic_order": "ferromagnetic", "kind_of_order_is_decided_in_this_method": false}, "notes_on_the_results": {"notes": ["Two bands of one spin meet at the conduction bottom.", "The remaining notes are on the crystal's structure and ground state.", "The magnetic order is undecided, since the lowest states are too close to rank with confidence.", "The gap depends on the order: in r²SCAN+U and on the same k-points, another state, with opposed spins and no net moment, has a gap that is 0.13 eV wider."], "on_the_method": {"known_error": "We have no test on magnets or on bands as narrow as its holes', whose masses depend strongly on the functional and the U, and whose real carriers often hop as small polarons."}}, "run_times": {"this_property": ["r²SCAN+U single point with band energies, 5 runs (12 atoms, 256 k-points, spin-polarised): from 19 s (bands at 72 k-points) to 38 s (bands at 320 k-points) on 16 vCPUs (AMD EPYC), summing to 2.2 min.", "BoltzTraP2, band interpolation and Boltzmann transport (12 atoms, 10 bands, 356 irreducible k-points): 8 s on 4 vCPUs (Intel Xeon).", "Together these used 35 vCPU-minutes."]}}